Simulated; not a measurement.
{"formula": "Rb2NaGaO3", "space_group": "C2/m", "property": "band gap", "method": {"name": "HSE06, without phonons or spin–orbit coupling, but for the values that name the coupling", "program": "dft", "known_error": "In our tests on crystals other than halides to which it gave 4 to 6 eV, HSE06 missed 14 measured band gaps by 0.4 eV on average, nearly always too narrow, and 28 edges of absorption by as much, either way."}, "values": {"band_gap_eV": 4.26, "gap_type": "direct", "valence_top_at": "Γ", "conduction_bottom_at": "Γ", "least_direct_gap_eV": 4.26, "band_gap_with_spin_orbit_eV": 4.26}, "structure": {"cell": {"a": 6.323, "b": 10.705, "c": 7.508, "beta": 106.47}, "sites": [["Rb", "4g", 0, 0.2107, 0], ["Rb", "4i", 0.1548, 0, 0.3501], ["Na", "4h", 0, 0.2608, 0.5], ["Ga", "4i", 0.3864, 0, 0.8147], ["O", "4i", 0.3083, 0, 0.0437], ["O", "8j", 0.2064, 0.3581, 0.3221]], "relaxed_in": "r²SCAN", "starting_structure": "a calculated one, made by putting other elements into a structure from the Materials Project or the Crystallography Open Database and relaxing it with the learned potential PET-OMat"}, "ground_state": {"method": "r²SCAN", "program": "dft", "energy_above_hull_meV_per_atom": 8, "band_gap_eV": 3.32, "magnetic_order": "none"}, "notes_on_the_results": {"notes": ["Spin–orbit coupling doesn't change the gap in r²SCAN on this structure, and so is taken not to change HSE06's."]}, "run_times": {"this_property": ["HSE06 single point with band energies (14 atoms, 3×3×3 k-mesh, bands at 5 k-points): 18 s on 16 vCPUs (Intel Xeon).", "r²SCAN+SOC single point with band energies (14 atoms, 45 k-points, with a search for the band edges over many further k-points): 24 s on 16 vCPUs (Intel Xeon).", "Together these used 11 vCPU-minutes.", "Of these, the runs added for a study of the band edges with spin–orbit coupling (methods run: r²SCAN+SOC) used 6.4 vCPU-minutes.", "A calculation may also rest on runs that weren't added for it."]}}